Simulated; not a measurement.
{"formula": "KNpO2(NO3)3", "space_group": "C2/c", "property": "magnetic ground state among collinear orders", "method": {"name": "r²SCAN+U (U = 1 eV on Np)", "program": "dft", "known_error": "Our tests don't give its error for the magnetic order of a compound of Np or Pu, and it can choose the wrong order, or give one to a crystal that really has none."}, "notes": ["The moments are spins alone, and a site's is that within a sphere whose radius is about 0.4 of its atom's shortest bond.", "A label such as O3 counts that element's sites, in the structure's order.", "The values with spin–orbit coupling rest on a further run, with no atom moved and the spins started along c. All the others leave it out.", "The moments on neptunium are the spins alone, without the orbital moment, which opposes the spin and is usually as large or larger. The real moments on neptunium, and their order, may be quite different, or they may vanish.", "This is the lowest state found from 13 collinear starts.", "With spin–orbit coupling a gap in r²SCAN+U is usually too narrow, so it needn't be nearer the real one than the gap without."], "caution": "Some of these results are doubtful; see the notes after them.", "values": {"magnetic_order": "ferromagnetic", "kind_of_order_is_decided_in_this_method": false, "net_moment_μB_per_formula_unit": 1.0, "magnetisation_T": 0.051, "site_moments_μB": {"Np": 0.79, "O3": -0.04}, "with_spin_orbit": {"sizes_of_spin_moments_μB": {"Np": 0.72}, "net_spin_moment_μB_per_formula_unit": 0.93}, "without_it_on_the_same_k_points": {"sizes_of_spin_moments_μB": {"Np": 0.79}, "net_spin_moment_μB_per_formula_unit": 1.0}}, "structure": {"cell": {"a": 13.43, "b": 9.684, "c": 7.818, "beta": 115.92}, "sites": [["K", "4c", 0.25, 0.25, 0], ["Np", "4e", 0, 0.2313, 0.25], ["N", "4e", 0, 0.529, 0.25], ["N", "8f", 0.1649, 0.0784, 0.5703], ["O", "4e", 0, 0.6541, 0.25], ["O", "8f", 0.0686, 0.4587, 0.3895], ["O", "8f", 0.0959, 0.232, 0.1556], ["O", "8f", 0.098, 0.0193, 0.4171], ["O", "8f", 0.1501, 0.2076, 0.5795], ["O", "8f", 0.2374, 0.0157, 0.6985]], "relaxed_in": "r²SCAN+U (U = 1 eV on Np)", "starting_structure": "a calculated one from the Materials Project"}, "ground_state": {"method": "r²SCAN+U", "program": "dft", "energy_above_hull_meV_per_atom": 0}, "notes_on_the_results": {"notes": ["The lowest orders that were compared lie within 1 meV per magnetic atom of each other, so in this method the crystal would order only below about 10 K, if at all, unless other pairs of spins couple more strongly.", "The crystal's relaxation began in space group R-3c with 32 atoms in the primitive cell, and didn't keep that symmetry.", "The magnetic order is undecided, since the lowest states are too close to rank with confidence. One of them has opposed spins and no net moment, and the values are for another.", "The electrons with a U may settle in several states, and this is the lowest that a search found in this cell. The orbitals with a U have less symmetry than the starting structure, and the atoms were free to follow. An order of f orbitals can distort a crystal far more here than it really does. A run that starts from free atoms' orbitals, with high parallel spins, ends instead in a metal. That lies 39 meV per atom above the lowest state that a search of the orbitals finds, with both on a starting guess that a learned potential had relaxed and DFT hadn't."]}}